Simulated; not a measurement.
{"formula": "LaSbO", "space_group": "I4/mmm", "property": "band gap", "method": {"name": "HSE06, without phonons or spin–orbit coupling, but for the values that name the coupling", "program": "dft", "known_error": "In our tests HSE06 closed several narrow gaps, of up to 0.3 eV, and an optical one of 0.75 eV. A zero can also be false where the real crystal has a lower symmetry."}, "notes": ["The calculation keeps the crystal's symmetry, so it could miss a gap that needs orbitals or charges to order, or atoms to pair."], "values": {"band_gap_eV": 0.0, "band_gap_with_spin_orbit_eV": 0.0}, "structure": {"cell": {"a": 4.296, "c": 15.707}, "sites": [["La", "4e", 0, 0, 0.1776], ["Sb", "4c", 0, 0.5, 0], ["O", "4d", 0, 0.5, 0.25]], "relaxed_in": "r²SCAN", "starting_structure": "a calculated one from the Open Quantum Materials Database"}, "ground_state": {"method": "r²SCAN", "program": "dft", "energy_above_hull_meV_per_atom": 17, "band_gap_eV": 0.0, "band_gap_with_spin_orbit_eV": 0.0, "magnetic_order": "none"}, "notes_on_the_results": {"notes": ["When HSE06 is made self-consistent with spin–orbit coupling, there is still no gap.", "The remaining notes are on the crystal's structure and ground state.", "Another structure of this formula, one from Alexandria in space group C2/m, lies 8 meV per atom below the crystal."]}, "run_times": {"this_property": ["HSE06 single point with band energies (6 atoms, 147 k-points, bands at 8 k-points): 23 s on 16 vCPUs (AMD EPYC).", "r²SCAN+SOC single point with band energies (6 atoms, 243 k-points, with a search for the band edges over many further k-points): 9 s on 16 vCPUs (AMD EPYC).", "HSE06+SOC single point with band energies (6 atoms, 147 k-points, bands at 4 k-points): 2.1 min on 16 vCPUs (AMD EPYC).", "Together these used 42 vCPU-minutes."]}}